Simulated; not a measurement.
{"material": "MoIr₃ on InAs(001)", "family": "metallic compounds on III–V and II–VI semiconductors", "design": {"semiconductor": "InAs", "face": "(001)", "contact": "MoIr3"}, "name": "MoIr₃ on InAs(001)", "semiconductor": "InAs", "semiconductor_face": "(001)", "contact": "MoIr3", "contact_structure": "relaxed from COD 1523680", "contact_space_group": "P6_3/mmc", "spin": "none, so any magnetic order is left out", "terminating_element": null, "segregated_element": null, "method": "Periodic cells of alternating semiconductor and contact, each with two interfaces and its own orientation of the contact, which takes the strain. The learned potential PET-MAD chose each cell's endings and arrangement. Our DFT code then relaxed all but the semiconductor's middle in r²SCAN (PAW, 480 eV). A barrier joins r²SCAN's Fermi level to the bulk's HSE06 band edges through the electrostatic potential in that middle, with spin–orbit coupling in the valence edge. It and the interface energy are means of the cell's two interfaces. The interface energy is against the bulk semiconductor and the strained contact, whose strain energy is the learned potential's, at the chemical potentials given, and against the pure element for any added atoms. A relaxation has settled once its forces are under 0.12 eV/Å and the next step promises under 0.03 eV, or once they are under 0.35 eV/Å and two steps have gained under 0.03 eV.", "check_against_measurements": {"summary": "This method failed its comparison with measurements on such contacts. Against 47 published barriers of cleanly laid contacts on III–V crystals, nearly all pure metals and two on an antimony-covered face, it was 0.30 eV off (root mean square), and 0.19 eV too low on average. The difference between two contacts on one crystal was 0.22 eV off, which is worse than the 0.17 eV of predicting none, though the difference between two semiconductors under one metal did beat that. These compounds, the ordered alloys and interface energies are unchecked. So these values are this method's, and aren't known to be a real contact's.", "properties": {}}, "notes": ["with one cell, the barrier is that of the arrangement found, and another search could give a different one", "arsenic's chemical potential is against its layers as r²SCAN relaxed them, which lie much further apart than in grey arsenic", "every interface is clean and at 0 K; the search lets the outer 3 to 4 Å of each crystal mix, which for a reactive metal can take up most or all of the contact, as that may be only 11 Å thick", "the search is short and can miss the lowest arrangement, and the barriers have no image lowering or band bending", "the k-mesh is shifted to leave out the zone's centre, so states at a band's very edge aren't sampled; a negative barrier means that the Fermi level lies in the band, and its size is rough", "VASP supplied the band edges' small steps from the k-mesh to the true extrema, and the spin–orbit shift"], "caution": "Some of these results are doubtful; see the notes after them.", "electron_barrier_eV": -0.23, "hole_barrier_eV": 0.48, "hse06_band_gap_eV": 0.25, "interface_energy_J_per_m2": 1.46, "values_are": "means over the cells", "cells_without_a_result": 0, "barrier_standard_error_eV": 0.15, "barrier_standard_error_is": "from the difference between a cell's two interfaces", "chemical_potentials_against_the_elements_eV": {"In": -0.39, "As": -0.39, "Mo": -0.72, "Ir": -0.24}, "cells": [{"contact_face": "(11-21)", "contact_strains_percent": [1.3, -6.8], "area_angstrom2": 93.3, "formula": "As46In40Ir64Mo19", "electron_barrier_eV": -0.23, "hole_barrier_eV": 0.48, "interface_energy_J_per_m2": 1.46, "rough_electron_barriers_at_the_semiconductors_upper_and_lower_faces_from_the_field_in_its_middle_eV": [-0.07, -0.38], "k_mesh": [4, 4, 1], "largest_force_eV_per_angstrom": 0.094, "relaxation_settled": true, "thickest_mixed_layer_angstrom": 0.4, "contact_atoms": 83, "contact_atoms_over_3.6_angstrom_from_the_semiconductors": 45, "structure_from_the_learned_potential": {"lattice_angstrom": [[4.319, 8.638, 0.0], [-8.638, 4.319, 0.0], [3.904, 2.383, 38.265]], "species": ["Ir", "Ir", "Ir", "Mo", "Ir", "Ir", "Ir", "Mo", "Mo", "Ir", "Ir", "Ir", "Ir", "Ir", "Ir", "Mo", "Ir", "Mo", "Ir", "Ir", "As", "As", "Ir", "As", "As", "As", "In", "In", "In", "In", "In", "As", "As", "As", "As", "As", "In", "In", "In", "In", "In", "As", "As", "As", "As", "As", "In", "In", "In", "In", "In", "As", "As", "As", "As", "As", "In", "In", "In", "In", "In", "As", "As", "As", "As", "As", "In", "In", "In", "In", "In", "As", "As", "As", "As", "As", "In", "In", "In", "In", "In", "As", "As", "As", "As", "As", "In", "In", "In", "In", "In", "As", "As", "As", "As", "As", "In", "In", "In", "In", "In", "As", "As", "As", "As", "As", "Ir", "Ir", "Ir", "Ir", "Ir", "Ir", "As", "Mo", "Ir", "Ir", "Ir", "Mo", "Ir", "Ir", "Ir", "Ir", "Mo", "Ir", "Ir", "Ir", "Ir", "Ir", "Mo", "Ir", "Ir", "Ir", "Ir", "Mo", "Mo", "Ir", "Ir", "Ir", "Ir", "Ir", "Ir", "Mo", "Mo", "Ir", "Ir", "Ir", "Ir", "Ir", "Ir", "Mo", "Mo", "Ir", "Ir", "Ir", "Ir", "Ir", "Ir", "Mo", "Mo", "Ir", "Ir", "Ir", "Ir", "Ir", "Ir", "Mo", "Mo", "Ir", "Ir"], "cartesian_positions_angstrom": [[0.862, 1.922, -16.388], [-3.015, 10.237, -16.286], [-0.896, 3.788, -16.24], [1.314, 8.121, -16.24], [3.037, 6.243, -16.224], [-1.254, 8.391, -16.221], [-3.453, 4.114, -16.164], [-5.268, 5.94, -16.153], [-3.908, 12.376, -15.099], [-3.562, 7.848, -15.061], [-1.351, 1.293, -15.066], [0.682, 5.729, -15.058], [-6.177, 8.118, -15.053], [0.379, 10.269, -15.028], [-5.765, 3.505, -15.005], [-1.868, 5.92, -14.955], [-6.97, 5.809, -13.931], [-2.038, 9.73, -13.898], [-2.134, 3.494, -13.846], [2.439, 7.454, -13.847], [-0.126, 7.869, -13.766], [-4.699, 9.788, -13.756], [-4.193, 5.397, -13.694], [0.352, 3.735, -13.512], [-4.43, 3.025, -12.924], [-0.354, 0.537, -12.84], [-2.605, 6.314, -11.742], [-5.871, 6.303, -11.593], [2.133, 6.579, -11.377], [-2.042, 2.299, -11.358], [-2.365, 10.867, -11.336], [-2.181, 8.49, -10.092], [-6.405, 8.578, -10.112], [-2.099, 4.441, -9.862], [2.059, 8.736, -9.836], [-6.495, 4.358, -9.825], [-4.3, 8.623, -8.46], [0.114, 4.316, -8.436], [-0.118, 8.59, -8.384], [-4.284, 4.281, -8.335], [4.262, 8.667, -8.333], [-0.012, 10.747, -6.868], [-4.323, 6.49, -6.886], [-4.318, 10.77, -6.902], [0.007, 2.198, -6.869], [0.014, 6.444, -6.878], [2.16, 6.478, -5.344], [-2.16, 2.16, -5.344], [-2.16, 6.478, -5.344], [-2.16, 10.797, -5.344], [-6.478, 6.478, -5.344], [2.16, 8.638, -3.818], [-2.16, 4.319, -3.818], [-2.16, 8.638, -3.818], [-6.478, 4.319, -3.818], [2.16, 4.319, -3.818], [-4.319, 8.638, -2.29], [0.0, 0.0, -2.29], [0.0, 4.319, -2.29], [0.0, 8.638, -2.29], [-4.319, 4.319, -2.29], [-4.319, 10.797, -0.764], [0.0, 2.16, -0.764], [0.0, 6.478, -0.764], [-4.319, 2.16, -0.764], [-4.319, 6.478, -0.764], [-2.16, 6.478, 0.764], [-2.16, 10.797, 0.764], [-6.478, 6.478, 0.764], [2.16, 6.478, 0.764], [-2.16, 2.16, 0.764], [-2.16, 8.638, 2.29], [-6.478, 4.319, 2.29], [2.16, 4.319, 2.29], [2.16, 8.638, 2.29], [-2.16, 4.319, 2.29], [0.0, 4.319, 3.818], [0.0, 8.638, 3.818], [-4.319, 4.319, 3.818], [-4.319, 8.638, 3.818], [4.319, 8.638, 3.818], [0.0, 6.478, 5.344], [-4.319, 2.16, 5.344], [-4.319, 6.478, 5.344], [-4.319, 10.797, 5.344], [0.0, 2.16, 5.344], [-6.487, 6.495, 6.884], [2.184, 6.455, 6.897], [-2.164, 2.068, 6.887], [-2.154, 6.469, 6.777], [-2.16, 10.892, 6.883], [-2.039, 8.589, 8.262], [-2.131, 4.34, 8.338], [1.889, 4.322, 8.423], [-6.86, 4.386, 8.487], [2.04, 8.597, 8.537], [-4.378, 8.683, 9.441], [-4.496, 4.359, 9.486], [-0.128, 7.954, 10.094], [-0.537, 0.7, 10.423], [-1.259, 4.604, 10.84], [-2.637, 10.282, 11.097], [-3.962, 2.063, 11.176], [1.655, 4.183, 11.453], [-3.457, 6.792, 11.483], [2.903, 6.92, 11.946], [-3.823, 4.374, 12.109], [0.392, 6.351, 12.276], [-4.457, 8.972, 12.303], [-1.7, 8.369, 12.367], [-1.946, 2.367, 12.41], [0.661, 2.032, 12.456], [-6.278, 4.507, 12.476], [-2.587, 10.647, 13.569], [-0.006, 10.35, 13.582], [1.778, 8.471, 13.596], [-2.13, 6.029, 13.625], [-0.41, 4.183, 13.686], [-4.722, 6.381, 13.683], [-4.3, 12.522, 13.687], [-6.513, 8.213, 13.817], [-5.258, 3.916, 14.811], [-0.507, 7.925, 14.701], [-0.895, 1.748, 14.792], [-3.066, 8.248, 14.778], [-2.697, 3.589, 14.81], [1.235, 6.093, 14.886], [-4.848, 10.095, 14.826], [-7.007, 5.802, 14.883], [-5.305, 7.62, 16.084], [1.154, 9.794, 16.026], [-1.382, 10.1, 15.99], [0.766, 3.646, 16.08], [-3.545, 5.786, 16.002], [2.92, 7.961, 15.995], [-1.034, 5.459, 16.055], [-3.175, 11.95, 16.06], [2.433, 5.515, 17.236], [-4.045, 3.334, 17.22], [-5.822, 5.168, 17.233], [0.645, 7.344, 17.226], [-3.674, 9.496, 17.186], [-1.528, 2.999, 17.202], [-1.891, 7.671, 17.207], [0.272, 1.189, 17.254], [0.163, 4.871, 18.439], [-1.999, 11.349, 18.42], [-4.538, 11.68, 18.422], [-2.372, 5.19, 18.423], [-6.684, 7.369, 18.441], [-0.211, 9.532, 18.418], [-4.15, 7.026, 18.428], [2.31, 9.188, 18.437], [-0.697, 7.073, 19.624], [-7.179, 4.914, 19.623], [-0.329, 2.427, 19.632], [-2.482, 8.906, 19.594], [1.827, 6.744, 19.647], [-4.648, 4.571, 19.609], [-5.026, 9.245, 19.592], [-2.865, 2.742, 19.618], [-2.965, 6.422, 20.775], [3.493, 8.601, 20.806], [0.945, 8.918, 20.87], [-5.509, 6.768, 20.817], [-1.166, 4.622, 20.851], [-3.354, 11.093, 20.838], [1.347, 4.312, 20.83], [-0.82, 10.776, 20.818]]}, "structure_relaxed_in_r2scan": {"lattice_angstrom": [[4.319, 8.638, 0.0], [-8.638, 4.319, 0.0], [3.886, 2.349, 38.304]], "species": ["Ir", "Ir", "Ir", "Mo", "Ir", "Ir", "Ir", "Mo", "Mo", "Ir", "Ir", "Ir", "Ir", "Ir", "Ir", "Mo", "Ir", "Mo", "Ir", "Ir", "As", "As", "Ir", "As", "As", "As", "In", "In", "In", "In", "In", "As", "As", "As", "As", "As", "In", "In", "In", "In", "In", "As", "As", "As", "As", "As", "In", "In", "In", "In", "In", "As", "As", "As", "As", "As", "In", "In", "In", "In", "In", "As", "As", "As", "As", "As", "In", "In", "In", "In", "In", "As", "As", "As", "As", "As", "In", "In", "In", "In", "In", "As", "As", "As", "As", "As", "In", "In", "In", "In", "In", "As", "As", "As", "As", "As", "In", "In", "In", "In", "In", "As", "As", "As", "As", "As", "Ir", "Ir", "Ir", "Ir", "Ir", "Ir", "As", "Mo", "Ir", "Ir", "Ir", "Mo", "Ir", "Ir", "Ir", "Ir", "Mo", "Ir", "Ir", "Ir", "Ir", "Ir", "Mo", "Ir", "Ir", "Ir", "Ir", "Mo", "Mo", "Ir", "Ir", "Ir", "Ir", "Ir", "Ir", "Mo", "Mo", "Ir", "Ir", "Ir", "Ir", "Ir", "Ir", "Mo", "Mo", "Ir", "Ir", "Ir", "Ir", "Ir", "Ir", "Mo", "Mo", "Ir", "Ir", "Ir", "Ir", "Ir", "Ir", "Mo", "Mo", "Ir", "Ir"], "cartesian_positions_angstrom": [[0.9, 1.959, -16.433], [-2.969, 10.283, -16.334], [-0.867, 3.821, -16.256], [1.347, 8.156, -16.256], [3.054, 6.262, -16.24], [-1.235, 8.393, -16.234], [-3.429, 4.141, -16.191], [-5.252, 5.98, -16.169], [-3.897, 12.328, -15.029], [-3.526, 7.87, -15.059], [-1.301, 1.319, -15.096], [0.692, 5.777, -15.066], [-6.163, 8.14, -15.072], [0.396, 10.293, -15.018], [-5.736, 3.533, -15.066], [-1.875, 5.942, -14.952], [-6.96, 5.822, -13.968], [-2.212, 9.869, -13.958], [-2.115, 3.526, -13.872], [2.371, 7.507, -13.878], [-0.186, 7.995, -13.86], [-4.804, 9.8, -13.732], [-4.173, 5.429, -13.748], [0.372, 3.812, -13.453], [-4.44, 3.062, -12.929], [-0.362, 0.551, -12.849], [-2.609, 6.293, -11.756], [-5.909, 6.294, -11.606], [2.097, 6.561, -11.406], [-2.028, 2.271, -11.396], [-2.368, 10.813, -11.328], [-2.168, 8.454, -10.07], [-6.413, 8.558, -10.102], [-2.12, 4.411, -9.872], [2.048, 8.715, -9.841], [-6.493, 4.338, -9.839], [-4.293, 8.613, -8.468], [0.095, 4.305, -8.446], [-0.119, 8.572, -8.371], [-4.3, 4.272, -8.342], [4.268, 8.655, -8.352], [-0.015, 10.742, -6.859], [-4.325, 6.482, -6.88], [-4.319, 10.765, -6.899], [0.004, 2.185, -6.868], [0.014, 6.426, -6.864], [2.16, 6.478, -5.344], [-2.16, 2.16, -5.344], [-2.16, 6.478, -5.344], [-2.16, 10.797, -5.344], [-6.478, 6.478, -5.344], [2.16, 8.638, -3.818], [-2.16, 4.319, -3.818], [-2.16, 8.638, -3.818], [-6.478, 4.319, -3.818], [2.16, 4.319, -3.818], [-4.319, 8.638, -2.29], [0.0, 0.0, -2.29], [0.0, 4.319, -2.29], [0.0, 8.638, -2.29], [-4.319, 4.319, -2.29], [-4.319, 10.797, -0.764], [0.0, 2.16, -0.764], [0.0, 6.478, -0.764], [-4.319, 2.16, -0.764], [-4.319, 6.478, -0.764], [-2.16, 6.478, 0.764], [-2.16, 10.797, 0.764], [-6.478, 6.478, 0.764], [2.16, 6.478, 0.764], [-2.16, 2.16, 0.764], [-2.16, 8.638, 2.29], [-6.478, 4.319, 2.29], [2.16, 4.319, 2.29], [2.16, 8.638, 2.29], [-2.16, 4.319, 2.29], [0.0, 4.319, 3.818], [0.0, 8.638, 3.818], [-4.319, 4.319, 3.818], [-4.319, 8.638, 3.818], [4.319, 8.638, 3.818], [0.0, 6.478, 5.344], [-4.319, 2.16, 5.344], [-4.319, 6.478, 5.344], [-4.319, 10.797, 5.344], [0.0, 2.16, 5.344], [-6.484, 6.506, 6.884], [2.184, 6.438, 6.897], [-2.169, 2.063, 6.901], [-2.157, 6.489, 6.795], [-2.163, 10.908, 6.889], [-2.077, 8.622, 8.281], [-2.171, 4.337, 8.345], [1.856, 4.317, 8.411], [-6.896, 4.402, 8.485], [2.038, 8.59, 8.528], [-4.425, 8.673, 9.498], [-4.534, 4.382, 9.505], [-0.14, 8.017, 10.101], [-0.577, 0.656, 10.496], [-1.245, 4.572, 10.838], [-2.628, 10.332, 11.123], [-3.972, 2.094, 11.2], [1.567, 4.189, 11.516], [-3.412, 6.812, 11.442], [2.911, 6.965, 11.924], [-3.755, 4.422, 12.096], [0.371, 6.439, 12.345], [-4.384, 8.982, 12.396], [-1.705, 8.399, 12.385], [-1.958, 2.367, 12.46], [0.662, 1.994, 12.524], [-6.217, 4.516, 12.512], [-2.584, 10.648, 13.607], [-0.01, 10.321, 13.621], [1.793, 8.472, 13.629], [-2.118, 6.036, 13.656], [-0.382, 4.186, 13.67], [-4.717, 6.356, 13.686], [-4.276, 12.515, 13.746], [-6.485, 8.199, 13.839], [-5.264, 3.89, 14.833], [-0.475, 7.918, 14.703], [-0.869, 1.76, 14.842], [-3.042, 8.236, 14.797], [-2.683, 3.582, 14.843], [1.245, 6.088, 14.929], [-4.829, 10.082, 14.89], [-6.99, 5.792, 14.897], [-5.296, 7.629, 16.132], [1.171, 9.783, 16.048], [-1.37, 10.085, 16.012], [0.78, 3.641, 16.087], [-3.553, 5.77, 16.004], [2.938, 7.952, 16.006], [-1.034, 5.447, 16.064], [-3.158, 11.928, 16.108], [2.443, 5.514, 17.279], [-4.038, 3.315, 17.24], [-5.81, 5.158, 17.265], [0.657, 7.341, 17.249], [-3.655, 9.486, 17.205], [-1.514, 2.998, 17.207], [-1.885, 7.644, 17.224], [0.274, 1.168, 17.278], [0.176, 4.859, 18.458], [-1.978, 11.344, 18.449], [-4.525, 11.668, 18.449], [-2.363, 5.176, 18.44], [-6.682, 7.345, 18.469], [-0.2, 9.511, 18.437], [-4.137, 7.017, 18.456], [2.322, 9.176, 18.462], [-0.69, 7.056, 19.64], [-7.182, 4.892, 19.649], [-0.326, 2.421, 19.66], [-2.463, 8.904, 19.602], [1.839, 6.749, 19.685], [-4.642, 4.567, 19.629], [-5.015, 9.237, 19.603], [-2.865, 2.728, 19.632], [-2.954, 6.418, 20.792], [3.502, 8.581, 20.822], [0.957, 8.918, 20.91], [-5.5, 6.743, 20.839], [-1.147, 4.612, 20.876], [-3.354, 11.074, 20.879], [1.361, 4.301, 20.857], [-0.815, 10.766, 20.836]]}}], "notes_on_the_results": {"notes": ["in cell 1 the two interfaces together are rich in the semiconductor's anions, as the search could choose among a face's endings and add atoms; a real contact with fewer to draw on could have another barrier", "the chemical potentials given are in the middle of the range that the two crystals allow; the search could add or remove atoms at those, as if from a reservoir, and the interface energy includes what that gained; had the two crystals been their only source, with pure elements left over, the same cells would give about 1.8 J/m², or less if those elements reacted in turn", "at electron barriers under 0.11 eV the Fermi level is inside r²SCAN's own conduction band, whose electrons may hold the barrier up"]}, "run_times": ["structure search with the learned potential PET-MAD (169 atoms): 1,138 s on 16 vCPUs (AMD EPYC).", "r²SCAN relaxation in our DFT code (169 atoms): 534 s on 16 vCPUs (Intel Xeon).", "r²SCAN single point in our DFT code (169 atoms): 715 s on 60 vCPUs (AMD EPYC)."]}